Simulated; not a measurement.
{"formula": "Ba2CuAu6Ge", "space_group": "R-3m", "property": "relaxed structure and formation energy", "method": {"name": "r²SCAN", "program": "dft", "known_error": "On alloys and other crystals with few anions or none in our tests, it missed measured formation enthalpies by 0.05 eV per atom and volumes by 1.5% on average. Its competing phases and elements may have used any of our builds. Put on one zero, their energies agreed within 0.13 meV per atom in nine of ten, but about one magnetic run in fifty ended in another state."}, "notes": ["A learned potential took the relaxation's first steps, and DFT finished it. No distortion of lower symmetry was looked for, except any that an order of spins or orbitals brings, so the crystal may be unstable against one.", "The values with spin–orbit coupling rest on a further run, with no atom moved. All the others leave it out.", "The hull is built from a list of measured and predicted phases of these elements, in the same method. Most of those were relaxed by a learned potential and then loosely by DFT, which in a few left the potential's cell as it was.", "In our tests the cohesive energies of 22 transition metals missed by 0.4 eV per atom on average, and a compound carries its elements' errors in proportion.", "The states at the Fermi level are averaged over about 0.1 eV.", "The formation energy is relative to bcc Ba, fcc Cu, fcc Au and diamond Ge.", "Our list of phases has no other structure of this formula, so none was compared."], "values": {"formation_energy_eV_per_atom": -0.486, "energy_above_hull_meV_per_atom": 66, "cohesive_energy_eV_per_atom": 3.72, "band_gap_eV": 0.0, "states_at_fermi_level_per_eV_per_atom": 0.42, "unenhanced_sommerfeld_coefficient_mJ_per_K2_per_mol_of_atoms": 0.99, "density_g_per_cm3": 10.97, "volume_Å3_per_atom": 24.1, "magnetic_order": "none", "formation_energy_with_spin_orbit_eV_per_atom": -0.479, "band_gap_with_spin_orbit_eV": 0.0, "states_at_fermi_level_with_spin_orbit_per_eV_per_atom": 0.44, "dimensions_of_bonding": 3, "is_polar": false, "nearest_neighbours_Å": {"Au–Ge": 2.53, "Cu–Au": 2.53, "Ba–Au": 3.53}, "neighbours": {"Ba": "12 Au (3 at 3.53, 6 at 3.57 and 3 at 3.64 Å)", "Cu": "6 Au at 2.53 Å", "Au": "1 Ge at 2.53 Å, 1 Cu at 2.53 Å (Ge–Au–Cu 156°), 4 Au (2 at 2.88 and 2 at 3.13 Å) and 4 Ba (1 at 3.53, 2 at 3.57 and 1 at 3.64 Å)", "Ge": "6 Au at 2.53 Å"}, "shortest_distances_of_other_pairs_Å": {"Ba–Ge": 3.9}, "lowest_mixture_of_other_formulas": [{"formula": "BaAu3Ge", "space_group": "P4/nmm", "share_of_atoms": 0.5, "formation_energy_eV_per_atom": -0.582, "structure_is_by_analogy": true}, {"formula": "BaAu2", "space_group": "P6/mmm", "share_of_atoms": 0.233, "formation_energy_eV_per_atom": -0.816, "structure_is_from": "the Materials Project"}, {"formula": "BaAu5", "space_group": "P6/mmm", "share_of_atoms": 0.133, "formation_energy_eV_per_atom": -0.486, "structure_is_from": "the Materials Project"}, {"formula": "Cu3Au", "space_group": "Pm-3m", "share_of_atoms": 0.133, "formation_energy_eV_per_atom": -0.041, "structure_is_from": "the Materials Project"}], "energy_above_that_mixture_meV_per_atom": 66}, "structure": {"cell": {"a": 6.842, "c": 17.838}, "sites": [["Ba", "6c", 0, 0, 0.2815], ["Cu", "3a", 0, 0, 0], ["Au", "18h", 0.1402, 0.8598, 0.1068], ["Ge", "3b", 0, 0, 0.5]], "relaxed_in": "r²SCAN", "before_relaxation": {"source": "a calculated one from the Alexandria database", "space_group": "C2/m", "cell": {"a": 11.899, "b": 6.946, "c": 7.217, "beta": 122.7}, "sites": [["Ba", "4i", 0.2819, 0, 0.8415], ["Cu", "2a", 0, 0, 0], ["Au", "4i", 0.2468, 0, 0.3161], ["Au", "8j", 0.0352, 0.2089, 0.3207], ["Ge", "2d", 0, 0.5, 0.5]]}}, "notes_on_the_results": {"notes": ["The crystal's relaxation began in space group C2/m with 10 atoms in the primitive cell, and ended within 0.03 Å of the higher symmetry of space group R-3m.", "No lower state came from starting with parallel spins."]}, "run_times": {"relaxation_and_ground_state": ["The learned potential PET-MAD, first guess at the structure, which DFT may not use (10 atoms): 16 s on 4 vCPUs (Intel Xeon).", "r²SCAN single point, 2 runs (10 atoms): 28 s (48 k-points, spin-polarised) and 33 s (5×5×5 k-mesh, light settings) on 4 vCPUs (Intel Xeon).", "r²SCAN single point, 2 runs (10 atoms, 5×5×5 k-mesh, spin-polarised, light settings): 6 to 14 s each on 16 vCPUs.", "r²SCAN relaxation, 2 runs (10 atoms): 31 s (384 k-points, 3 steps) and 32 s (180 k-points, 7 steps) on 16 vCPUs (Intel Xeon).", "r²SCAN single point with band energies (10 atoms, 200 k-points, bands at 258 k-points): 37 s on 16 vCPUs (Intel Xeon).", "r²SCAN single point with density of states (10 atoms, 75 k-points, 600-point k-mesh for the density of states): 9 s on 16 vCPUs (AMD EPYC).", "r²SCAN+SOC single point with density of states (10 atoms, 75 k-points, 600-point k-mesh for the density of states): 76 s on 16 vCPUs (Intel Xeon).", "Together these used 60 vCPU-minutes."]}}